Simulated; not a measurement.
{"formula": "Fe4NiPt4", "space_group": "I4/mmm", "property": "relaxed structure and formation energy", "method": {"name": "r²SCAN", "program": "our DFT code", "known_error": "On magnetic metals in our tests, it missed measured formation enthalpies by 0.08 eV per atom and volumes by 2% on average. Its competing phases and elements may have used any of our builds. Put on one zero, their energies agreed within 0.13 meV per atom in nine of ten, but about one magnetic run in fifty ended in another state."}, "notes": ["A learned potential took the relaxation's first steps, and DFT finished it. No distortion of lower symmetry was looked for, except any that an order of spins or orbitals brings, so the crystal may be unstable against one.", "The values with spin–orbit coupling rest on a further run, with no atom moved and the spins started along c. All the others leave it out. In our tests on six compounds, our DFT code and VASP differed by 0.01 eV per atom on average in the coupling's effect on the formation energy.", "The hull is built from a list of measured and predicted phases of these elements, in the same method. Most of those were relaxed by a learned potential and then loosely by DFT, which in a few left the potential's cell as it was.", "In our tests the cohesive energies of 22 transition metals missed by 0.4 eV per atom on average, and a compound carries its elements' errors in proportion.", "The states at the Fermi level are averaged over about 0.1 eV.", "The formation energy is relative to ferromagnetic bcc Fe, ferromagnetic fcc Ni and fcc Pt.", "Our list of phases has no other structure of this formula, so none was compared.", "r²SCAN puts the magnetic metals Cr, Fe and Co too low in energy beside many of their compounds, so one that has been made can seem unstable, most of all where that element is among its competing phases. In our tests, the formation energies of CoSb, Co₂P, Zr₂Co, HfCo₂, FeGe, FeSi and Cr₃Si lay about 0.1 to 0.2 eV per atom above measured ones, but those of Pt's alloys with Cr or Fe (CrPt₃, FePt, FePt₃ and Fe₃Pt) lay about as far below.", "r²SCAN can give a metal moments that are too large, or that the real one lacks, and can choose the wrong order."], "structure": {"cell": {"a": 8.205, "c": 3.642}, "sites": [["Fe", "8i", 0.3325, 0, 0], ["Ni", "2a", 0, 0, 0], ["Pt", "8h", 0.3359, 0.3359, 0]], "relaxed_in": "r²SCAN", "before_relaxation": {"source": "a calculated one from the Alexandria database", "space_group": "I4/mmm", "cell": {"a": 8.199, "c": 3.683}, "sites": [["Fe", "8i", 0.3371, 0, 0], ["Ni", "2a", 0, 0, 0], ["Pt", "8h", 0.3349, 0.3349, 0]]}}, "values": {"formation_energy_eV_per_atom": -0.231, "energy_above_hull_meV_per_atom": 88, "cohesive_energy_eV_per_atom": 5.35, "band_gap_eV": 0.0, "states_at_fermi_level_per_eV_per_atom": 0.78, "unenhanced_sommerfeld_coefficient_mJ_per_K2_per_mol_of_atoms": 1.83, "density_g_per_cm3": 14.39, "volume_Å3_per_atom": 13.62, "magnetic_order": "ferromagnetic", "kind_of_order_is_decided_in_this_method": true, "net_moment_μB_per_formula_unit": 14.87, "formation_energy_with_spin_orbit_eV_per_atom": -0.221, "band_gap_with_spin_orbit_eV": 0.0, "states_at_fermi_level_with_spin_orbit_per_eV_per_atom": 0.79, "dimensions_of_bonding": 3, "is_polar": false, "nearest_neighbours_Å": {"Ni–Pt": 2.63, "Fe–Pt": 2.65}, "neighbours": {"Fe": "6 Pt (4 at 2.65 and 2 at 2.76 Å), 5 Fe (4 at 2.66 and 1 at 2.75 Å) and 1 Ni at 2.73 Å [cuboctahedron]", "Ni": "8 Pt at 2.63 Å and 4 Fe at 2.73 Å [cuboctahedron]", "Pt": "2 Ni at 2.63 Å, 6 Fe (4 at 2.65 and 2 at 2.76 Å) and 4 Pt (2 at 2.69 and 2 at 2.70 Å) [cuboctahedron]"}, "shortest_distances_of_other_pairs_Å": {"Ni–Ni": 3.64}, "lowest_mixture_of_other_formulas": [{"formula": "FePt", "space_group": "P4/mmm", "share_of_atoms": 0.778, "formation_energy_eV_per_atom": -0.341, "structure_is_from": "the Materials Project"}, {"formula": "FeNi2Pt", "space_group": "P4/mmm", "share_of_atoms": 0.222, "formation_energy_eV_per_atom": -0.242, "structure_is_from": "Alexandria"}], "energy_above_that_mixture_meV_per_atom": 88}, "run_times": {"relaxation_and_ground_state": ["The learned potential PET-OMat, first guess at the structure, which DFT may not use (9 atoms): 7 s on 4 vCPUs (Intel Xeon).", "Our DFT code, r²SCAN single point, 7 runs (9 atoms): from 9 s (375 k-points, light settings) to 24 s (375 k-points, spin-polarised, light settings) on 4 vCPUs (AMD EPYC), summing to 1.7 min.", "Our DFT code, r²SCAN single point, 12 runs (spin-polarised): from 12 s to 34 s (both of those: 18 atoms, 192 k-points, light settings) on 16 vCPUs, summing to 3.5 min.", "Our DFT code, r²SCAN relaxation, 4 runs (spin-polarised, 6 steps): from 15 s (9 atoms, 320 k-points) to 38 s (18 atoms, 180 k-points) on 16 vCPUs (AMD EPYC), summing to 98 s.", "Our DFT code, r²SCAN single point with band energies (9 atoms, 1,029 k-points, bands at 229 k-points, spin-polarised): 25 s on 16 vCPUs (AMD EPYC).", "Our DFT code, r²SCAN single point with density of states (9 atoms, 192 k-points, 1,536-point k-mesh for the density of states, spin-polarised): 14 s on 16 vCPUs (AMD EPYC).", "Our DFT code, r²SCAN+SOC single point with density of states (9 atoms, 192 k-points, 1,536-point k-mesh for the density of states): 32 s on 16 vCPUs (AMD EPYC).", "Together these used 1.8 vCPU-hours."]}}